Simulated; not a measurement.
{"formula": "PbSe", "space_group": "Fm-3m", "property": "point defect", "of": {"defect": "Bi on Pb's site"}, "method": {"name": "HSE06 supercell at one k-point, with the atoms held where r²SCAN+rVV10 left them after a search in PBEsol, and corrected for its size", "program": "VASP 6.6.1, with our DFT code for the band gap and the permittivities, and pydefect 0.10.1 for the correction", "known_error": "Twenty donors' levels were 0.13 eV from measured ones on average, but the eight deeper than 0.1 eV were 0.3 off and the worst 1.2."}, "notes": ["Charges from +1 to −1 were calculated, in a supercell of 54 atoms whose images lie 13.0 Å apart. There, at one mean-value k-point, away from Γ, VASP relaxed nine defect structures with PBEsol, and then, with r²SCAN+rVV10, the best at each charge that the defect held. A relaxation stops, often at its first step in the second functional, once it is predicted to gain under 4 meV more in the first or 8 meV in the second, and that gain is counted. One that runs out of steps may have up to 50 meV left. The size correction (after Kumagai and Oba) uses a static permittivity of over 200.", "Only the nearest neighbours are listed, so longer bonds may be left out.", "A shallow level's depth isn't the hybrid's own, since the model takes its mass and permittivity from the study in r²SCAN.", "The remaining notes are on the crystal's structure and ground state.", "Without spin–orbit coupling, the gap in r²SCAN+rVV10 of a compound of Pb, Bi or Po can be far wider than the real one, as it is in PbTe and Bi₂Te₃.", "With spin–orbit coupling a gap in r²SCAN+rVV10 is usually too narrow, so it needn't be nearer the real one than the gap without."], "caution": "Some of these results are doubtful; see the notes after them.", "values": {"host_band_gap_eV": 0.72, "stable_charges": [1, 0], "further_charges_may_be_stable": true, "transition_levels": [{"charges": "+1/0", "above_valence_band_eV": 0.72, "below_conduction_band_eV": 0.0, "kind": "shallow donor"}]}, "structure": {"cell": {"a": 6.14}, "sites": [["Pb", "4a", 0, 0, 0], ["Se", "4b", 0.5, 0.5, 0.5]], "relaxed_in": "r²SCAN+rVV10", "starting_structure": "a calculated one from the Materials Project"}, "ground_state": {"method": "r²SCAN+rVV10", "program": "our DFT code", "energy_above_hull_meV_per_atom": 0, "magnetic_order": "none"}, "notes_on_the_results": {"notes": ["VASP then ran HSE06 on two of the defect's structures and on the perfect cell, with the atoms held. Those are the states that were stable in r²SCAN or might become so, and the hybrid hasn't tested any other charge. The valence-band top is the perfect cell's highest level, moved by r²SCAN's step from its k-point to the true top, and the gap of 0.7 eV is HSE06's by our DFT code. Spin–orbit coupling is left out, and may narrow that gap by up to about 1 eV.", "As the Fermi level rises through the gap, the defect's charge goes from +1 to 0. (+1/0) is shallow: no deeper state of its electron was found, and a hydrogen-like model with a calculated band mass of 0.17 free-electron masses binds it by under 0.01 eV. No negative state was found to be stable in the gap.", "Counting from the valence-band top, the study from r²SCAN+rVV10's energies, in the same gap, has (+1/0) shallow, under 0.01 eV from the conduction-band bottom by a hydrogen-like model.", "At a charge of +1, it has 6 Se at 2.95 to 2.98 Å, where Pb had 6 Se at 3.07 Å.", "In HSE06 some of the charge is in a band at a charge of 0, so that state is left out.", "Spin–orbit coupling is left out, and could move a level in the 6p shell of Bi by half an eV or more, though hardly one in its 6s shell. At a charge of −1 the extra electrons spread widely from each of the search's usual starting structures that settled in PBEsol, whose conduction band lies too low. So three distorted starting structures were relaxed again at a k-point where that band lies 0.86 eV higher. None gave a settled structure with those electrons localised in the gap. A DX centre isn't ruled out.", "These further numbers aren't settled. A state at a charge of 0 isn't counted, since some of the charge is in a band. If it is counted, then by HSE06's own states, at +1 and 0, (+1/0) lies 0.20 eV inside the conduction band. The energy of so spread an electron depends on the cell. At its one k-point, the perfect crystal's lowest empty level lies 0.42 eV above the conduction-band bottom, and the electron gains up to 0.08 eV by exchange with itself.", "The remaining notes are on the crystal's structure and ground state.", "The crystal's relaxation began in space group Pnma with 8 atoms in the primitive cell, and ended within 0.03 Å of the higher symmetry of space group Fm-3m.", "An estimate puts this formula's other structure higher. It rests on a stored DFT result in our DFT code's r²SCAN+rVV10."]}, "run_times": {"this_property": ["Our DFT code, r²SCAN single point, 2 runs (2 atoms): 3 s (6×6×6 k-mesh) and 4 s (9×9×9 k-mesh) on 4 vCPUs (AMD EPYC).", "Our DFT code, r²SCAN single point with band energies, 3 runs (2 atoms, 7×7×7 k-mesh): from 3 s (bands at 73 k-points) to 4 s (bands at 4 k-points) on 4 vCPUs (AMD EPYC), summing to 10 s.", "Our DFT code, HSE06 single point (2 atoms, 6×6×6 k-mesh): 6 s on 16 vCPUs (AMD EPYC).", "Our DFT code, r²SCAN DFPT Γ-point phonons, permittivity and Born charges with their ground state (2 atoms, 9×9×9 k-mesh, further k-points of its own for the field's response): 20 s on 4 vCPUs (AMD EPYC).", "Our DFT code, r²SCAN DFPT Γ-point phonons with their ground state (2 atoms, 14×14×14 k-mesh): 7 s on 16 vCPUs (AMD EPYC).", "pydefect, finite-size charge corrections, 9 runs: 2 to 3 s each on 4 vCPUs (AMD EPYC), summing to 19 s.", "Its runs, timed or not, include those on the perfect crystal, and the semilocal search for the defect's structures."]}}